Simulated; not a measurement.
{"formula": "PdSe2", "space_group": "Pbca", "property": "the gap's shift by zero-point motion and by warming, and its slope", "method": {"name": "the gap with temperature, starting from the crystal as relaxed in r²SCAN", "program": "VASP 6.6.1; our DFT code; the learned potential PET-OMAD; the learned potential PET-MAD", "settings": {"functional": "r2SCAN"}, "run_in": "r²SCAN", "in_general": "Second-order perturbation theory (Allen, Heine and Cardona, non-adiabatic) shifts the ground state's band edges by PBEsol's or r²SCAN's harmonic phonons, corrected for long polar waves. Thermal expansion comes from a learned potential, which relaxes the crystal itself, and its effect from the ground state's method. Anharmonicity, spin–orbit coupling and excitons are omitted. PBE's zero-point shifts mostly lie within 25% of measured ones (Miglio and others, 2020), and slopes are usually too gentle. A run that names no functional takes r²SCAN where the tool allows that for the crystal, and otherwise PBEsol. In our tests on 15 crystals, r²SCAN's zero-point shifts were 40% over measured ones at the median. PBEsol's shifts are ABINIT's or Quantum ESPRESSO 7.5's, with our own pseudopotentials. r²SCAN's are VASP's, from displaced supercells. Our scripts join the sums and work out α, the expansion, supercells' force constants and, outside ABINIT, the longest waves."}, "values": {"zero-point_shift_of_the_gap_with_r²SCAN's_phonons_in_meV": null, "shift_of_the_gap_at_300_K_from_the_static_crystal's_with_r²SCAN's_phonons_in_meV": null, "change_of_the_gap_with_temperature_near_300_K_with_r²SCAN's_phonons_in_meV/K": null, "change_of_the_gap_with_temperature_near_300_K_at_a_fixed_lattice_with_r²SCAN's_phonons_in_meV/K": -0.197, "zero-point_shift_of_the_gap_at_a_fixed_lattice_with_r²SCAN's_phonons_in_meV": -18, "shift_of_the_gap_at_300_K_at_a_fixed_lattice_with_r²SCAN's_phonons_in_meV": -65, "band_gap_at_300_K_with_r²SCAN's_phonons_in_eV": null, "Fröhlich_coupling_α_of_the_more_strongly_coupled_carrier_with_r²SCAN's_phonons": 0.1}, "structure": {"cell": {"a": 5.763, "b": 5.905, "c": 8.142}, "sites": [["Pd", "4a", 0, 0, 0], ["Se", "8c", 0.1113, 0.119, 0.4111]], "relaxed_in": "r²SCAN", "starting_structure": "a measured one from the Crystallography Open Database"}, "notes_on_the_results": {"notes": ["The gap with temperature, by the non-adiabatic theory of Allen, Heine and Cardona in VASP, with r²SCAN's electrons and harmonic phonons in the ground state's own cell. Between the ground state's band edges this calculation has a gap of 0.35 eV.", "At a fixed lattice, zero-point motion moves the valence edge (at Γ) by +1 meV and the conduction edge (at a point near k = (0.35, 0.44, 0.03)) by −18, and so the gap by −18. At 300 K these are +2, −63 and −65 meV.", "For comparison, the long-range field of polar phonons alone would bind a hole by 2 meV (α = 0.13, with ⟨√m⟩² = 1.2 electron masses), and an electron by 1 meV (α = 0.072, with ⟨√m⟩² = 0.4 electron masses). That is Fröhlich's αħω, with ε∞ = 12.9, ε₀ = 13.7 and a mean polar phonon of 17 meV. The Born charges and ε∞ are by perturbation theory in our DFT code, with r²SCAN.", "The phonons' mean energy is 20 meV. The atoms' root mean square displacements along one axis at 0 and 300 K are, in pm: Se 4.3 and 11.9; Pd 4.1 and 12.3.", "The crystal distorts, or has imaginary modes at rest or under a slight strain, in the learned potential PET-OMAD, which relaxes the structure in place of DFT. The thermal expansion is by the quasi-harmonic approximation to first order, in the learned potential PET-MAD, on a structure that the potential relaxed and DFT didn't. Put on the ground state's own cell, it changes the volume by +0.04% at 0 K and +0.24% at 300 K, by which temperature it has changed a by +0.31%, b by +0.30% and c by −0.36%. In r²SCAN that moves the gap by −25 and −41 meV, with a slope of −0.110 meV/K near 300 K. That expansion may be far off, as the learned potential that gives it has no dispersion, which layers, chains and molecules need.", "At a fixed lattice, the gap changes by −0.197 meV/K near 300 K. With the expansion's −25 and −41 meV, its shifts at 0 and 300 K would be −44 and −107 meV, with a slope of −0.307 meV/K, but those totals count as no value.", "The phonons were calculated in one supercell, of 96 atoms and with one wave vector for its electrons, and interpolated to a mesh of 16×14×10, with a correction for longer polar waves. Halving that mesh moves the shifts at 0 and 300 K by 2 and 2 meV, and the slope by 0.01 meV/K. The conduction edge's shift was taken 0.04 Å⁻¹ from it, at the nearest point that the sums' meshes hold, which makes it less sure. The gap is narrower than any on which the supercell's one wave vector has been tested, so that may screen the vibrations wrongly. A few long sound waves come out imaginary or next to zero from the interpolation, and the imaginary ones are left out."]}, "run_times": {"this_calculation": ["Our DFT code, r²SCAN single point, 5 runs (12 atoms): from 9 s (90 k-points) to 15 s (150 k-points) on 4 vCPUs (AMD EPYC), summing to 66 s.", "Our DFT code, r²SCAN DFPT permittivity and Born charges with their ground state (12 atoms, 90 k-points, 800-point k-mesh for the field's response in a reduced basis): 3.4 min on 16 vCPUs (AMD EPYC).", "The learned potential PET-OMAD, relaxation (12 atoms): 11 s on 4 vCPUs (AMD EPYC).", "The learned potential PET-MAD, relaxation, and quasi-harmonic phonons in supercells (12-atom unit cell): 2.0 min on 4 vCPUs (AMD EPYC).", "Our DFT code, r²SCAN single point with band energies, 5 runs (12 atoms, 90 k-points): from 11 s (bands at 1 k-point) to 19 s (bands at 50 k-points) on 4 vCPUs (AMD EPYC), summing to 87 s."]}}